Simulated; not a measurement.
{"formula": "BaCu2Ge3O9·H2O", "space_group": "Cmcm", "property": "lattice thermal conductivity", "of": {"temperature_K": 300}, "method": {"name": "harmonic phonons by finite displacements in r²SCAN", "program": "Our DFT code for the forces and phonopy 4.13 for the interpolation, with our own scripts for the force constants and sums", "known_error": "In our tests of r²SCAN, 11 of 136 crystals with a measured structure had an imaginary mode, and in 7 crystals whose lowest mode was at 20i to 73i cm⁻¹, VASP's lay within 9 cm⁻¹ of it."}, "notes": ["Wavevectors q are in the reciprocal axes of the conventional cell. After ≡ comes the shortest equivalent one.", "The remaining notes are on the crystal's structure and ground state.", "A non-collinear magnetic order, of which none was calculated, may be lower.", "r²SCAN can choose the wrong magnetic order, or give one to a crystal that really has none."], "caution": "Some of these results are doubtful; see the notes after them.", "values": {"conductivity_W_per_m_K": null}, "structure": {"cell": {"a": 5.59, "b": 11.025, "c": 13.626}, "sites": [["Ba", "4c", 0, 0.1681, 0.25], ["Cu", "8d", 0.25, 0.25, 0], ["Ge", "4a", 0, 0, 0], ["Ge", "8f", 0, 0.4708, 0.1229], ["O", "4c", 0, 0.4458, 0.25], ["O", "4c", 0, 0.7588, 0.25], ["O", "8f", 0, 0.1523, 0.556], ["O", "8f", 0, 0.3187, 0.0845], ["O", "16h", 0.2418, 0.0531, 0.0934], ["H", "8f", 0, 0.1903, 0.6906]], "relaxed_in": "r²SCAN", "starting_structure": "a calculated one from the Materials Project"}, "ground_state": {"method": "r²SCAN", "program": "our DFT code", "energy_above_hull_meV_per_atom": 0, "magnetic_order": "ferromagnetic", "kind_of_order_is_decided_in_this_method": false}, "notes_on_the_results": {"notes": ["No conductivity was calculated, since the Boltzmann equation needs every phonon to be real.", "There are imaginary modes at 2 of the 6 wavevectors that were calculated. The lowest calculated mode is 42i cm⁻¹ at the zone-boundary point q = (1, 0, 0) ≡ (0, 1, 0). It has 64% of its kinetic energy on O and 30% on Ba, and moves the atoms mostly along a. O moves furthest. So the crystal would distort at 0 K, unless zero-point motion prevents it. Heat can make such a structure stable, which harmonic phonons can't show.", "The remaining notes are on the crystal's structure and ground state.", "The magnetic order is undecided, since the lowest states are too close to rank with confidence.", "Without a U, the gap in r²SCAN of a compound with moments on an open d shell can be several times too narrow."]}, "run_times": {"this_property": ["Our DFT code, r²SCAN single point, 150 runs (spin-polarised): from 42 s (36 atoms, 64 k-points) to 2.2 min (72 atoms, 32 k-points) on 16 vCPUs (AMD EPYC), summing to 3.7 h.", "Our DFT code, PBEsol+U single point, 2 runs (36 atoms, 24 k-points, spin-polarised): 32 to 36 s each on 4 vCPUs (AMD EPYC).", "Our DFT code, PBEsol+U single point (36 atoms, 147 k-points, spin-polarised): 25 s on 16 vCPUs (AMD EPYC).", "Our DFT code, PBEsol+U search for the lowest filling of the orbitals (36 atoms, 12 k-points, spin-polarised, light settings): 5.1 min on 4 vCPUs (AMD EPYC).", "Our DFT code, PBEsol+U relaxation (36 atoms, 24 k-points, spin-polarised, 7 steps): 29 s on 16 vCPUs (AMD EPYC).", "Our DFT code, PBEsol+U single point with band energies, 2 runs (36 atoms, 147 k-points, spin-polarised): 38 s (bands at 20 k-points) and 51 s (bands at 55 k-points) on 16 vCPUs (AMD EPYC).", "Our DFT code, PBEsol+U DFPT permittivity and Born charges with their ground state (36 atoms, 48 k-points, further k-points of its own for the field's response, spin-polarised): 2.3 min on 16 vCPUs (AMD EPYC).", "phonopy, phonon spectrum and thermal properties from given force constants (36 atoms): 15 s on 4 vCPUs (AMD EPYC).", "phonopy, phonon density of states from given force constants (36 atoms): 6 s on 4 vCPUs (AMD EPYC).", "Together these used 60 vCPU-hours."]}}